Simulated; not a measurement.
{"subject": "Segregation of Ti to the coincidence interface of Ru(0001) with bcc Ta(110)", "series": ["Guests at the coincidence interface of Ru(0001) with bcc Ta(110), in which the guest changes", "Ti at the interfaces of Ru (hcp), in which the other material or the faces that meet changes"], "method": "Plane-wave PAW r²SCAN, at a cutoff of 450 eV, with no spin–orbit coupling, zero-point energy or entropy. The periodic cell has 124 sites and one guest for every 0.76 nm² of the interface, 8.1 Å from its images. Its size is fixed, and its second interface, whose atoms are held, is 15.1 Å away across the Ru. The learned potential PET-MAD proposed forms at the interface from 27 starts. r²SCAN relaxed 7 of those forms, mostly the likeliest to be lowest. The perfect crystal, in a cell of 96 sites, was searched likewise. The starts had the guest both on sites and in holes, and an atom that it replaces goes to the perfect crystal. A guest beside a vacancy wasn't tried, and a large one may lie lower there. Nor was it tried on the sites of the Ta or inside that, where it may lie lower. Relaxations ran to 0.015 eV/Å, looser than the program's default, on 5 k-points with a Gaussian smearing of 0.25 eV. Each energy is a single point on 31 k-points, at a smearing of 0.15 eV, with a search for lower electronic states, extrapolated to no smearing. In those the program solves a few k-points and interpolates to the rest, which isn't its default, and the search's trials take a coarser mesh. The other cells' meshes are about as dense. The other methods are such single points on r²SCAN's lowest structures, scaled to their own volume of Ru: PBEsol (360 eV, lengths × 0.9954) and RPBE (360 eV, lengths × 1.0116). Neighbours are an element's atoms up to 1.25 times as far as its nearest. A segregation energy is a form's energy less that of the guest's lowest form in the perfect crystal, so a negative one means that the interface binds it. Whether the guest would dissolve or precipitate isn't tested.", "known_errors": "In our tests on 6 cases at interfaces, twice the area moved the lowest segregation energy by 0.04 eV on average (8% of the mean size, and at most 0.11 eV), and the change in the work of separation by 0.07 eV on average (8% of the mean size, and at most 0.18 eV). Harder searches on other potentials found a form over 0.05 eV lower, in the bulk or at the interface, in none of 20 random cases, and on the faces in 4 of 20. None of those tests had a compound wire or SiO2. ", "lab_check": "Too few measurements could be compared to pass or fail our segregation energies at interfaces. Against the only one, a loosely measured enthalpy at Al's interface with Al₂O₃, r²SCAN bound the guest too weakly, by 57% of the measured size.", "clean_interface": {"method": "r²SCAN", "surface_cells_of_wire_and_partner": [6, 5], "angle_between_their_shortest_lattice_vectors_deg": 19.5, "wire_strain_percent": 0, "partner_principal_strains_percent": [0.2, -1.8], "wire_thickness_A": 15.1, "partner_thickness_A": 9.4, "wire_atoms_in_a_full_layer": 12, "wire_atoms_added_at_the_interface": 0, "wires_outer_layers": [{"atoms": 12, "spacing_from_the_partners_first_layer_A": 2.3}], "pairs_across_the_interface": {"Ru-Ta": {"shortest_A": 2.49, "within_3.79_A": {"pairs_per_nm2": 57.9, "mean_A": 3.06}}}, "work_of_separation_J_m2": 5.22, "work_of_parting_one_layer_within_the_wire_J_m2": 4.83, "found_by": "learned potentials' searches over translations and the number of the wire's atoms, with the lowest forms relaxed in r²SCAN. The orientation and termination were chosen, and the interface was kept sharp."}, "in_the_perfect_crystal": [{"form": "in place of Ru", "r²SCAN": {"site_without_the_guest": {"neighbours": "12 Ru at a mean 2.67 Å", "Voronoi_volume_A3": 13.5}, "guest_to_neighbours_A": {"Ru": [2.66, 2.66, 2.66, 2.66, 2.66, 2.66, 2.72, 2.73, 2.73, 2.73, 2.73, 2.73]}, "guest_Voronoi_volume_A3": 13.8, "largest_move_of_the_host_A": 0.02, "guest_Bader_charge_e": 1.45, "guest_Hirshfeld_moment_muB": 0.0}, "PBEsol": {"guest_Hirshfeld_moment_muB": 0.0}, "RPBE": {"guest_Hirshfeld_moment_muB": 0.0}}], "at_the_interface": [{"form": "in place of Ru, 3.3 Å from the plane", "such_places_per_nm2": 2.63, "r²SCAN": {"site_without_the_guest": {"neighbours": "12 Ru at a mean 2.67 Å", "Voronoi_volume_A3": 13.5}, "guest_to_neighbours_A": {"Ru": [2.6, 2.61, 2.64, 2.67, 2.68, 2.68, 2.69, 2.7, 2.71, 2.74, 2.76, 2.82]}, "guest_Voronoi_volume_A3": 13.8, "largest_move_of_the_host_A": 0.13, "guest_Bader_charge_e": 1.45, "guest_Hirshfeld_moment_muB": 0.0, "segregation_energy_eV": -0.23}, "PBEsol": {"guest_Hirshfeld_moment_muB": 0.0}, "RPBE": {"guest_Hirshfeld_moment_muB": 0.0}}, {"form": "in place of Ru, 3.3 Å from the plane", "such_places_per_nm2": 2.63, "r²SCAN": {"site_without_the_guest": {"neighbours": "12 Ru at a mean 2.67 Å", "Voronoi_volume_A3": 13.5}, "guest_to_neighbours_A": {"Ru": [2.58, 2.66, 2.67, 2.68, 2.69, 2.7, 2.7, 2.7, 2.71, 2.73, 2.74, 2.75]}, "guest_Voronoi_volume_A3": 13.8, "largest_move_of_the_host_A": 0.09, "guest_Bader_charge_e": 1.45, "guest_Hirshfeld_moment_muB": 0.0, "segregation_energy_eV": -0.16}}, {"form": "in place of Ru, 3.3 Å from the plane", "such_places_per_nm2": 2.63, "r²SCAN": {"site_without_the_guest": {"neighbours": "12 Ru at a mean 2.67 Å", "Voronoi_volume_A3": 13.5}, "guest_to_neighbours_A": {"Ru": [2.56, 2.68, 2.68, 2.7, 2.7, 2.7, 2.71, 2.71, 2.71, 2.71, 2.73, 2.73]}, "guest_Voronoi_volume_A3": 13.8, "largest_move_of_the_host_A": 0.1, "guest_Bader_charge_e": 1.45, "guest_Hirshfeld_moment_muB": 0.0, "segregation_energy_eV": -0.16}}, {"form": "in place of Ru, 3.3 Å from the plane", "such_places_per_nm2": 2.63, "r²SCAN": {"site_without_the_guest": {"neighbours": "12 Ru at a mean 2.67 Å", "Voronoi_volume_A3": 13.5}, "guest_to_neighbours_A": {"Ru": [2.61, 2.64, 2.68, 2.69, 2.69, 2.69, 2.7, 2.7, 2.71, 2.72, 2.73, 2.74]}, "guest_Voronoi_volume_A3": 13.8, "largest_move_of_the_host_A": 0.06, "guest_Bader_charge_e": 1.45, "guest_Hirshfeld_moment_muB": 0.0, "segregation_energy_eV": -0.15}}, {"form": "in place of Ru, 3.3 Å from the plane", "such_places_per_nm2": 2.63, "r²SCAN": {"site_without_the_guest": {"neighbours": "12 Ru at a mean 2.67 Å", "Voronoi_volume_A3": 13.5}, "guest_to_neighbours_A": {"Ru": [2.61, 2.66, 2.66, 2.67, 2.67, 2.67, 2.69, 2.71, 2.72, 2.74, 2.74, 2.75]}, "guest_Voronoi_volume_A3": 13.8, "largest_move_of_the_host_A": 0.1, "guest_Bader_charge_e": 1.45, "guest_Hirshfeld_moment_muB": 0.0, "segregation_energy_eV": -0.06}}, {"form": "in place of Ru, 3.3 Å from the plane (the tightest site)", "such_places_per_nm2": 2.63, "r²SCAN": {"site_without_the_guest": {"neighbours": "12 Ru at a mean 2.67 Å", "Voronoi_volume_A3": 13.4}, "guest_to_neighbours_A": {"Ru": [2.63, 2.64, 2.66, 2.67, 2.68, 2.68, 2.7, 2.7, 2.73, 2.73, 2.74, 2.74]}, "guest_Voronoi_volume_A3": 13.8, "largest_move_of_the_host_A": 0.12, "guest_Bader_charge_e": 1.45, "guest_Hirshfeld_moment_muB": 0.0, "segregation_energy_eV": 0.03}}, {"form": "in place of Ru, 1.1 Å from the plane (the roomiest site)", "such_places_per_nm2": 2.63, "r²SCAN": {"site_without_the_guest": {"neighbours": "1 Ta at a mean 2.49 Å and 9 Ru at a mean 2.70 Å", "Voronoi_volume_A3": 14.6}, "guest_to_neighbours_A": {"Ru": [2.54, 2.55, 2.62, 2.65, 2.69, 2.74, 2.76, 2.86, 2.86], "Ta": [2.64, 3.3]}, "guest_Voronoi_volume_A3": 14.8, "largest_move_of_the_host_A": 0.05, "guest_Bader_charge_e": 1.33, "guest_Hirshfeld_moment_muB": 0.0, "segregation_energy_eV": 0.24}}], "lowest_form": {"segregation_energy_eV": {"r²SCAN": -0.23, "PBEsol": -0.23, "RPBE": -0.21}, "agreement": "The methods agree on the sign. In r²SCAN, PBEsol and RPBE the interface binds the guest. They span 0.02 eV, or 9% of the largest."}, "cohesion": {"method": "The cell is parted between its two materials by 13 Å of vacuum, with a dipole correction, and relaxed. The change in the work of separation is the guest's energy on the faces less that in its lowest form at the interface (Rice and Wang's measure), so a positive one strengthens it and a negative one embrittles it. This is ideal brittle parting, with no plasticity, and it matters only as far as the guest gathers there. r²SCAN relaxed 3 of the potential's forms on the faces. The two materials stay joined at the cell's second interface.", "lab_check": "This sort missed its lab check, of the sign of a guest's effect on adhesion. With the guest in the lowest form that counted on either face, r²SCAN (in some cases r²SCAN+rVV10) had the right sign in 12 of 13 cases where it lowers a measured adhesion, and in 6 of 11 where it raises one (3 of 11 before we found values on oxides' faces unsound, and stopped counting them). With the guest kept on the wire's face those were 9 of 13 and 9 of 11. Most of the measurements are loose, and a bare face can be far more reactive than a real one.", "doubts": ["Some of these results are doubtful; see the notes after them."], "with_the_guest_on_the_face_of_the_wire": {"form": "in place of Ru, 2.0 Å beneath the outermost plane of the face of Ru", "r²SCAN": {"site_without_the_guest": {"neighbours": "12 Ru at a mean 2.65 Å", "Voronoi_volume_A3": 13.2}, "guest_to_neighbours_A": {"Ru": [2.54, 2.54, 2.54, 2.71, 2.72, 2.72, 2.72, 2.72, 2.72, 2.72, 2.72, 2.72]}, "guest_Voronoi_volume_A3": 13.5, "largest_move_of_the_host_A": 0.03, "guest_Bader_charge_e": 1.46, "guest_Hirshfeld_moment_muB": 0.0, "change_in_work_function_eV": -0.09, "segregation_energy_eV": -0.47}, "PBEsol": {"guest_Hirshfeld_moment_muB": 0.0}, "RPBE": {"guest_Hirshfeld_moment_muB": 0.0}, "change_in_work_of_separation_eV_per_guest": {"r²SCAN": -0.24, "PBEsol": -0.2, "RPBE": -0.21}}, "with_the_guest_on_the_face_of_the_other_material": {"form": "added, 2.0 Å beyond the outermost plane of the face of Ta", "r²SCAN": {"guest_to_neighbours_A": {"Ta": [2.65, 2.66, 3.01, 3.04]}, "largest_move_of_the_host_A": 0.07, "guest_Bader_charge_e": 0.52, "guest_Hirshfeld_moment_muB": 1.66, "change_in_work_function_eV": -0.96}, "PBEsol": {"guest_Hirshfeld_moment_muB": 1.05}, "RPBE": {"guest_Hirshfeld_moment_muB": 1.34}}, "notes_on_the_results": {"doubts": ["The clean Ru parts more easily within itself, so this isn't where the joint would break, and its own atoms may also gain by staying on the other face."]}}, "structure": {"about": "The lowest form at the interface, relaxed in r²SCAN, in Å, from the guest outwards. The interface is normal to z.", "cell": [[-4.056, 7.026, 0.0], [-6.76, -7.026, 0.0], [-0.544, -0.341, 24.447]], "atoms": "Ti 0.00 0.00 0.00; Ru -0.06 1.48 2.14; Ru -1.31 -0.72 2.14; Ru 1.32 -0.77 -2.16; Ru -0.05 1.57 -2.16; Ru -1.40 -0.77 -2.15; Ru 2.68 0.03 -0.03; Ru 1.32 -2.35 -0.01; Ru 1.30 2.37 -0.04; Ru -1.40 -2.32 -0.02; Ru -1.41 2.35 -0.03; Ru -2.75 0.03 -0.03; Ru 1.52 -0.87 2.21; Ru 2.60 1.65 2.08; Ru -0.08 -3.06 2.13; Ru -0.04 -3.09 -2.12; Ru 2.65 1.57 -2.14; Ru -2.75 1.58 -2.14; Ru -2.80 1.65 2.10; Ru -0.05 0.01 -4.26; Ta 0.61 -0.30 4.43; Ru -3.95 -0.85 2.14; Ru -1.35 3.83 2.11; Ru 4.02 -0.76 -2.14; Ru 4.01 2.35 -0.04; Ru 1.31 3.92 -2.13; Ru 4.10 -0.71 2.10; Ru -0.06 -4.66 -0.03; Ru -2.74 -3.11 -2.14; Ru -1.40 3.92 -2.13; Ru 1.27 3.96 2.13; Ru -4.09 -0.77 -2.14; Ru -2.71 -3.19 2.13; Ru -0.05 4.71 -0.03; Ta -2.19 1.02 4.43; Ru 2.67 0.02 -4.30; Ru 1.30 -2.34 -4.29; Ta -1.76 -1.78 4.40; Ru 1.31 2.36 -4.30; Ru -1.40 -2.34 -4.29; Ta 0.22 2.51 4.41; Ru -2.75 0.02 -4.29; Ru -1.40 2.36 -4.30; Ru 2.67 4.69 -0.03; Ta 3.22 1.01 4.41; Ta 1.28 -3.15 4.40; Ta 3.66 -1.77 4.40; Ru -1.40 -5.46 -2.14; Ru -1.42 -5.51 2.10; Ru 4.01 2.35 -4.28; Ru -0.05 -4.67 -4.28; Ru -0.05 4.70 -4.27; Ta -1.11 -4.52 4.42; Ta 2.62 3.87 4.40; Ta -4.77 -0.30 4.42; Ru 1.30 -0.77 -6.43; Ru -0.04 1.57 -6.42; Ru -1.39 -0.77 -6.43; Ta -0.77 0.38 6.78; Ru 5.36 0.01 -4.28; Ru 2.66 4.70 -4.28; Ru 2.66 1.57 -6.42; Ru -0.05 -3.11 -6.42; Ru -2.74 1.57 -6.41; Ru 1.35 7.02 -0.05; Ta -0.20 -2.45 6.77; Ta 1.69 1.77 6.78; Ta 2.21 -1.03 6.79; Ta -3.21 -1.03 6.79; Ta -1.30 3.20 6.77; Ru 4.02 -0.78 -6.43; Ru 1.30 3.92 -6.43; Ru -2.76 -3.10 -6.43; Ru -1.41 3.92 -6.43; Ru -4.11 -0.77 -6.43; Ta -3.72 1.77 6.79; Ta -2.65 -3.83 6.77; Ta 4.64 0.37 6.77; Ta 1.15 4.58 6.77; Ru -0.06 0.03 -8.53; Ru -1.40 -5.45 -6.42; Ru 1.33 2.34 -8.51; Ru 1.28 -2.32 -8.53; Ru 2.66 -0.01 -8.53; Ru -1.40 2.37 -8.53; Ru -2.75 -0.01 -8.53; Ru -1.42 -2.34 -8.54; Ta 0.74 -0.35 9.12; Ta -1.70 -1.73 9.12; Ta 0.21 2.48 9.11; Ta -2.25 1.08 9.12; Ta 3.16 1.08 9.11; Ru -0.02 -4.68 -8.51; Ta 1.30 -3.14 9.10; Ru 4.01 2.37 -8.53; Ru -0.07 4.68 -8.54; Ru 5.35 0.03 -8.54; Ru 2.63 4.71 -8.54; Ta 2.65 3.88 9.09; Ta -4.67 -0.35 9.11; Ta -1.15 -4.54 9.11; Ta -0.35 5.30 9.11; Ru 1.27 -0.72 -10.67; Ru -0.01 1.66 -10.67; Ru -1.36 -0.83 -10.69; Ru -2.66 1.50 -10.64; Ru 2.75 1.50 -10.64; Ru -0.10 -3.16 -10.67; Ru 1.25 3.87 -10.67; Ru 2.55 -3.06 -10.71; Ru 4.05 -0.83 -10.69; Ru -4.14 -0.72 -10.67; Ru -2.86 -3.06 -10.71; Ta -0.77 0.32 11.47; Ta 1.62 1.83 11.48; Ta -0.14 -2.42 11.49; Ta 2.22 -1.01 11.49; Ta -1.20 3.15 11.45; Ta -3.19 -1.01 11.49; Ru -1.36 -5.37 -10.67; Ta -2.55 -3.88 11.45; Ta 4.64 0.32 11.47; Ta 1.21 4.60 11.49; Ta 0.27 -5.20 11.48"}, "run_times": ["relaxations with the learned potential PET-MAD, which propose the guest's sites, 3 runs (96 to 124 atoms): 89 to 175 s each on 16 vCPUs (AMD EPYC, Intel Xeon).", "r²SCAN relaxation, 13 runs (96 to 124 atoms): 79 to 994 s each on 8 vCPUs (AMD EPYC, Intel Xeon).", "r²SCAN single point, with a search for lower electronic states, in the DFT code, 2 runs (96 atoms): 659 to 1,084 s each on 8 vCPUs (AMD EPYC).", "PBEsol stresses of the perfect crystal, for its lattice, in the DFT code (2 atoms): 13 s on 16 vCPUs (AMD EPYC).", "PBEsol single point, with a search for lower electronic states, in the DFT code, 2 runs (96 atoms): 295 to 542 s each on 8 vCPUs (AMD EPYC).", "RPBE stresses of the perfect crystal, for its lattice, in the DFT code (2 atoms): 13 s on 16 vCPUs (AMD EPYC).", "RPBE single point, with a search for lower electronic states, in the DFT code, 2 runs (96 atoms): 255 to 546 s each on 8 vCPUs (AMD EPYC).", "r²SCAN single point, with a search for lower electronic states, in the DFT code, 8 runs (124 atoms): 1,109 to 2,569 s each on 16 vCPUs (AMD EPYC 9755, Intel Xeon).", "PBEsol single point, with a search for lower electronic states, in the DFT code, 3 runs (124 atoms): 380 to 1,475 s each on 16 vCPUs (AMD EPYC, Intel Xeon).", "RPBE single point, with a search for lower electronic states, in the DFT code, 3 runs (124 atoms): 409 to 787 s each on 16 vCPUs (AMD EPYC, Intel Xeon).", "r²SCAN relaxation, in which at least one calculation stopped for want of memory, 5 runs: 303 to 1,719 s each on 8 vCPUs (AMD EPYC, Intel Xeon).", "r²SCAN relaxation (124 atoms): 16 s on one H200.", "r²SCAN relaxation, 3 runs (124 to 125 atoms): 19 to 37 s each on one H100.", "r²SCAN relaxation, 2 runs (124 to 125 atoms): 425 to 1,889 s each on 16 vCPUs (AMD EPYC, Intel Xeon).", "r²SCAN single point, with a search for lower electronic states, in the DFT code (124 atoms): 65 s on one H200.", "r²SCAN single point, with a search for lower electronic states, in the DFT code, 4 runs (124 to 125 atoms): 74 to 96 s each on one H100.", "PBEsol single point, with a search for lower electronic states, in the DFT code, 2 runs (124 to 125 atoms): 33 to 37 s each on one H100.", "RPBE single point, with a search for lower electronic states, in the DFT code, 2 runs (124 to 125 atoms): 31 to 32 s each on one H100."]}